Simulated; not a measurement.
{"formula": "SrZnIn", "space_group": "C2/m", "property": "relaxed structure and formation energy", "method": {"name": "r²SCAN", "program": "dft", "known_error": "On alloys and other crystals with few anions or none in our tests, it missed measured formation enthalpies by 0.05 eV per atom and volumes by 1.5% on average. Its competing phases and elements may have used one too. Put on one zero, their energies agreed within 0.13 meV per atom in nine of ten, but about one magnetic run in fifty ended in another state."}, "notes": ["A learned potential took the relaxation's first steps, and DFT finished it. No distortion of lower symmetry was looked for, except any that an order of spins or orbitals brings, so the crystal may be unstable against one.", "The hull is built from a list of measured and predicted phases of these elements, in the same method. Most of those were relaxed by a learned potential and then loosely by DFT, which in a few left the potential's cell as it was.", "The states at the Fermi level are averaged over about 0.1 eV."], "caution": "Some of these results are doubtful; see the notes after them.", "structure": {"cell": {"a": 11.418, "b": 4.796, "c": 7.907, "beta": 132.63}, "sites": [["Sr", "4i", 0.0469, 0, 0.3005], ["Zn", "4i", 0.3455, 0, 0.2932], ["In", "4i", 0.3283, 0, 0.8926]], "relaxed_in": "r²SCAN", "before_relaxation": {"source": "a calculated one, made by putting other elements into a structure from the Materials Project or the Crystallography Open Database and relaxing it with the learned potential PET-OMat", "space_group": "C2/m", "cell": {"a": 11.421, "b": 4.86, "c": 7.941, "beta": 132.28}, "sites": [["Sr", "4i", 0.0528, 0, 0.3065], ["Zn", "4i", 0.3479, 0, 0.2957], ["In", "4i", 0.3281, 0, 0.8977]]}}, "values": {"formation_energy_eV_per_atom": -0.442, "energy_above_hull_meV_per_atom": 12, "cohesive_energy_eV_per_atom": 2.33, "band_gap_eV": 0.0, "states_at_fermi_level_per_eV_per_atom": 0.51, "unenhanced_sommerfeld_coefficient_mJ_per_K2_per_mol_of_atoms": 1.19, "density_g_per_cm3": 5.58, "volume_Å3_per_atom": 26.55, "magnetic_order": "none", "dimensions_of_bonding": 3, "is_polar": false, "nearest_neighbours_Å": {"Zn–Zn": 2.74, "Zn–In": 2.81, "Sr–Zn": 3.3}, "neighbours": {"Sr": "6 Zn at 3.30 to 3.69 Å, 6 In (2 at 3.39, 2 at 3.44 and 2 at 3.61 Å) and 4 Sr (1 at 3.96, 1 at 4.10 and 2 at 4.17 Å)", "Zn": "1 Zn at 2.74 Å, 3 In (2 at 2.81 and 1 at 3.04 Å) and 6 Sr at 3.30 to 3.69 Å", "In": "3 Zn (2 at 2.81 and 1 at 3.04 Å), 1 In at 3.04 Å and 6 Sr (2 at 3.39, 2 at 3.44 and 2 at 3.61 Å)"}, "lowest_mixture_of_other_formulas": [{"formula": "SrIn", "space_group": "Fdd2", "share_of_atoms": 0.4, "formation_energy_eV_per_atom": -0.564, "structure_is_from": "the Materials Project"}, {"formula": "SrZn5", "space_group": "Pnma", "share_of_atoms": 0.4, "formation_energy_eV_per_atom": -0.26, "structure_is_from": "the Materials Project"}, {"formula": "SrIn2", "space_group": "P6_3/mmc", "share_of_atoms": 0.2, "formation_energy_eV_per_atom": -0.621, "structure_is_from": "the Materials Project"}], "energy_above_that_mixture_meV_per_atom": 12}, "notes_on_the_results": {"notes": ["The formation energy is relative to fcc Sr (ferromagnetic in r²SCAN, unlike the real metal; the moments lower it by about 8 meV per atom), hcp Zn and tetragonal In.", "Another structure of this formula, one from OQMD in space group Pnma, lies 8 meV per atom below the crystal. That structure has a formation energy of −0.450 eV per atom and 26.5 Å³ per atom, and is listed with 12 atoms in its primitive cell. On its own mesh of k-points, that structure's gap is zero in r²SCAN.", "No lower state came from starting with parallel spins."]}, "run_times": {"relaxation_and_ground_state": ["r²SCAN single point, 5 runs (6 atoms): from 6 s (240 k-points, light settings) to 52 s (60 k-points, spin-polarised) on 4 vCPUs, summing to 1.7 min.", "r²SCAN relaxation (6 atoms, 256 k-points, 6 steps): 26 s on 4 vCPUs (Intel Xeon 6975P-C).", "r²SCAN relaxation (6 atoms, 576 k-points, 4 steps): 22 s on 16 vCPUs (Intel Xeon).", "r²SCAN single point with band energies (6 atoms, 288 k-points, bands at 368 k-points): 22 s on 16 vCPUs (Intel Xeon).", "Together these used 20 vCPU-minutes."]}}